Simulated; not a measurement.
{"formula": "CaYRh6B4", "space_group": "Pmmm", "property": "orbital make-up of the electronic states", "method": {"name": "r²SCAN, with Löwdin's projections of the states", "program": "our DFT code", "known_error": "In our tests on 61 crystals, our DFT code and VASP agreed within 0.05 eV on a centre and 1 point on a share nine times in ten, but another choice of orbitals often changes a share by 10 to 60% of itself, and typically moves a centre by 0.1 eV, or by 0.3 for an early metal's d and 0.7 for a metal's p."}, "notes": ["Our DFT code projects the states on free atoms' orbitals, made orthogonal by Löwdin's method, and our own script averages over energy, so counts and shares are approximate.", "A shell's centre is the mean energy of the middle 80% of its filled states, over all its element's atoms, and its marks are the means around their 10% and 90% points. Its count includes its share of the bonds, so a formally empty shell has one too.", "Energies are from the Fermi level, and states are counted down to −12 eV, or −17 for Y 4d and B 2p. A shell may have gaps between its marks, so its centre is a mean and needn't be a level. Weight in a distant band can pull a mark far out, and the centre too.", "Densities of states are of both spins, and are converged to about 5%, except beside narrow peaks and in dips. Those at the Fermi level are averaged over about 0.1 eV, so beside a steep edge they take in its tail.", "The rest of the states lies in shells that aren't named, such as most elements' outer s, or in no orbital, as between the atoms. Most metals' empty p shells aren't projected on, so their neighbours' counts and shares take in part of that weight.", "The empty d shell of Ca is projected on for the shares, and not for the counts.", "The d shells of Ca and Y are wide enough to take in part of the neighbours' states, so their weight in the filled states and at the Fermi level can be too high."], "caution": "The crystal's structure or ground state is in some doubt; see the notes after the results.", "structure": {"cell": {"a": 2.941, "b": 5.541, "c": 9.598}, "sites": [["Ca", "1a", 0, 0, 0], ["Y", "1g", 0, 0.5, 0.5], ["Rh", "1d", 0.5, 0, 0.5], ["Rh", "1f", 0.5, 0.5, 0], ["Rh", "4v", 0.5, 0.2522, 0.2529], ["B", "2q", 0, 0, 0.3322], ["B", "2r", 0, 0.5, 0.1655]], "relaxed_in": "r²SCAN", "starting_structure": "a calculated one, made by putting other elements into a structure from the Materials Project or the Crystallography Open Database and relaxing it with the learned potential PET-OMat"}, "values": {"filled_shells": {"Y 4d": {"electrons_per_atom": 2.0, "centre_eV": -2.88, "lower_mark_eV": -6.5, "upper_mark_eV": -0.3}, "Rh 4d": {"electrons_per_atom": 8.2, "centre_eV": -3.5, "lower_mark_eV": -6.4, "upper_mark_eV": -1.6}, "B 2p": {"electrons_per_atom": 2.4, "centre_eV": -4.63, "lower_mark_eV": -6.8, "upper_mark_eV": -1.6}}, "states_at_the_fermi_level_per_eV_per_atom": 0.36, "mean_states_per_eV_per_atom_in_ranges_from_the_fermi_level": {"−1.5 to 0 eV": 0.31, "−0.3 to 0 eV": 0.28, "0 to 0.3 eV": 0.41, "0 to 1.5 eV": 0.44}, "shares_at_the_fermi_level_percent": {"Rh 4d": 46, "Y 4d": 19, "B 2p": 18, "Ca 3d": 6, "the rest": 11}, "states_at_the_fermi_level_per_eV_per_atom_of_its_element": {"Ca 3d": 0.25, "Y 4d": 0.84, "Rh 4d": 0.34, "B 2p": 0.19}}, "ground_state": {"method": "r²SCAN", "program": "our DFT code", "energy_above_hull_meV_per_atom": 16, "magnetic_order": "ferromagnetic", "kind_of_order_is_decided_in_this_method": false}, "notes_on_the_results": {"notes": ["Within 1.5 eV of the Fermi level the density of states, per eV and atom and averaged over about 0.1 eV, is highest (0.72) at the lower end of that range. Within 1.5 eV of the Fermi level it is lowest (0.18) at −0.45 eV.", "The remaining notes are on the crystal's structure and ground state.", "The magnetic order is undecided, since no order with opposed spins was tried. DFT often gives a metal weak moments that the real one lacks, so this one's may not be real."]}, "run_times": {"this_property": ["Our DFT code, r²SCAN single point with density of states, 4 runs (12 atoms, 1,848-point k-mesh for the density of states, spin-polarised): from 71 s (336 k-points) to 2.4 min (1,080 k-points) on 16 vCPUs (AMD EPYC), summing to 6.8 min.", "Of these, the runs added for the analysis of the shells (methods run: r²SCAN) used 57 vCPU-minutes.", "Of these, the runs added for the analysis of the Fermi level (methods run: r²SCAN) used 51 vCPU-minutes.", "A calculation may also rest on runs that weren't added for it."]}}